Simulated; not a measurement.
{"material": "amorphous Mg₀.₇La₀.₃O₁.₁₅ on GaN", "family": "amorphous insulators on GaN and silicon carbide", "design": {"channel": "GaN", "host": "Mg", "guest": "La", "share": 0.3, "nitrogen": 0}, "what": "one cell of amorphous Mg₀.₇La₀.₃O₁.₁₅", "formula": "La16Mg37O61", "method": "Quenched from the melt with the learned potential PET-MAD, which also gave the vibrations, and relaxed with its cell in r²SCAN (our DFT code). The gap with vibrations is from one snapshot, so its difference from the gap at rest is noisy. A gap is at Γ. It passes over one filled level for every 20 anions, and up to as many empty ones that are spread over fewer than ten atoms. The optical permittivity is from r²SCAN in VASP.", "check_against_measurements": {"summary": "Barriers for holes were compared with 18 photoemission values from three groups, mostly of simple oxides on GaN. A change of insulator within one group's values was 0.63 eV off, against 1.03 eV for predicting no change, but among the metal oxides alone it was hardly better than predicting no change. Barriers for electrons failed the same check (1.6 eV off, no better than no change), and oxynitrides, the interface's own dipole and the other properties are unchecked.", "properties": {"barrier for holes": {"bar": "missed, with an error in a change of 0.63 eV, where 0.5 was allowed and predicting no change gives 1.03", "least_change_taken_as_resolved": "0.65 eV"}}, "failed": {"barrier for electrons": "an error in a change of 1.63 eV, against a bar of 0.50 and 1.60 for predicting no change"}}, "known_limit": "Against 12 measured cases on GaN and SiC, ten of this method's conduction edges were within about 0.8 eV, as often high as low. MgO's was about 3 eV too low, and that of an oxide of Al and Ti 1.5 eV too high. So a change in the barrier for electrons between insulators was no better than predicting none.", "caveats": ["By our own rule, a cell is partly crystallised if its cations' strongest Bragg peak is over half a perfect crystal's. Glassy ones have 0.15 to 0.4 of it, and some lie between.", "The hybrid's gaps of these glasses can miss those of real films by about 2 eV either way. Silica's is 9.9 eV against a measured 8.9 (Afanas'ev and Stesmans, 2000), and MgO's barriers on GaN are 2.3 eV for holes and 0.1 for electrons, against a measured 1.2 and 2.8 (Supardan and colleagues, 2019)."], "quench_ps": 14.1, "partly_crystallised": false, "density_g_cm3": 4.297, "optical_permittivity_zz": 3.342, "gap_ev": {"r2scan": 3.689, "hse06": 4.632, "dielectric_dependent_pbe0": 5.803, "dielectric_dependent_pbe0_with_vibrations": 5.42}, "cations": {"La": {"anions_around": 6.75, "median_bond_angstrom": 2.482}, "Mg": {"anions_around": 4.27, "median_bond_angstrom": 1.995}}, "largest_force_left_ev_angstrom": 0.031, "structure_from_learned_potential": {"lattice_angstrom": [[11.682, 0.0, 0.0], [0.0, 11.682, 0.0], [0.0, 0.0, 11.682]], "sites_fractional": [["La", 0.7607, 0.1018, 0.9034], ["O", 0.882, 0.6173, 0.5052], ["O", 0.2749, 0.0426, 0.2712], ["Mg", 0.7392, 0.3702, 0.1998], ["O", 0.496, 0.193, 0.1419], ["O", 0.2662, 0.6484, 0.0285], ["La", 0.1197, 0.2977, 0.9686], ["La", 0.0598, 0.0982, 0.73], ["O", 0.7326, 0.7019, 0.9738], ["Mg", 0.3429, 0.9156, 0.3472], ["O", 0.7257, 0.9163, 0.8513], ["O", 0.2802, 0.8036, 0.2353], ["Mg", 0.493, 0.0661, 0.0338], ["Mg", 0.5153, 0.8517, 0.4806], ["Mg", 0.8472, 0.7899, 0.8672], ["O", 0.2679, 0.483, 0.5665], ["O", 0.904, 0.5211, 0.7328], ["Mg", 0.1351, 0.7492, 0.3238], ["Mg", 0.1156, 0.7139, 0.0636], ["O", 0.1741, 0.6947, 0.477], ["Mg", 0.4585, 0.8557, 0.1344], ["La", 0.8472, 0.6079, 0.1072], ["O", 0.8684, 0.458, 0.2631], ["O", 0.5259, 0.5097, 0.8826], ["La", 0.0744, 0.4728, 0.275], ["Mg", 0.2905, 0.0029, 0.881], ["O", 0.9467, 0.1926, 0.5914], ["O", 0.9907, 0.7017, 0.9432], ["O", 0.7508, 0.0339, 0.3038], ["O", 0.8813, 0.9999, 0.0873], ["O", 0.5291, 0.1972, 0.4858], ["O", 0.2659, 0.5555, 0.2991], ["Mg", 0.0394, 0.9854, 0.4508], ["O", 0.5034, 0.7475, 0.9247], ["Mg", 0.5473, 0.5363, 0.2512], ["Mg", 0.5781, 0.6139, 0.0161], ["O", 0.7707, 0.2561, 0.0769], ["O", 0.502, 0.4572, 0.4032], ["O", 0.0113, 0.8643, 0.3416], ["Mg", 0.2355, 0.9436, 0.1422], ["La", 0.8891, 0.1624, 0.218], ["O", 0.3297, 0.3524, 0.9363], ["Mg", 0.6206, 0.7667, 0.2628], ["O", 0.6598, 0.4952, 0.1233], ["O", 0.7237, 0.097, 0.694], ["O", 0.709, 0.3385, 0.8353], ["Mg", 0.34, 0.7394, 0.9067], ["La", 0.349, 0.3171, 0.5006], ["O", 0.204, 0.201, 0.5768], ["O", 0.8991, 0.9481, 0.5442], ["La", 0.5547, 0.1096, 0.303], ["Mg", 0.6177, 0.339, 0.4476], ["Mg", 0.8325, 0.346, 0.9531], ["Mg", 0.0863, 0.8113, 0.8539], ["O", 0.2249, 0.3049, 0.3398], ["La", 0.8222, 0.7883, 0.4299], ["O", 0.1835, 0.407, 0.1239], ["O", 0.5092, 0.692, 0.1642], ["Mg", 0.6325, 0.8376, 0.9557], ["Mg", 0.2976, 0.4853, 0.0309], ["La", 0.5301, 0.3364, 0.0013], ["O", 0.0678, 0.1628, 0.1241], ["Mg", 0.7448, 0.9445, 0.1637], ["O", 0.9404, 0.4589, 0.0004], ["O", 0.8296, 0.7743, 0.6957], ["Mg", 0.0354, 0.0285, 0.0089], ["O", 0.0949, 0.8838, 0.0742], ["O", 0.741, 0.3926, 0.5429], ["O", 0.7912, 0.795, 0.218], ["O", 0.93, 0.2243, 0.8648], ["O", 0.4346, 0.7036, 0.5079], ["O", 0.154, 0.1012, 0.9062], ["O", 0.3719, 0.9399, 0.5078], ["O", 0.4736, 0.3441, 0.6837], ["O", 0.1287, 0.4531, 0.8145], ["Mg", 0.7384, 0.9159, 0.6826], ["Mg", 0.5626, 0.5936, 0.5038], ["O", 0.0352, 0.6688, 0.2028], ["Mg", 0.3146, 0.4018, 0.2384], ["Mg", 0.1661, 0.1629, 0.2666], ["Mg", 0.9992, 0.5469, 0.8685], ["O", 0.6635, 0.9085, 0.5311], ["O", 0.2424, 0.8517, 0.8394], ["Mg", 0.068, 0.2515, 0.4851], ["Mg", 0.3415, 0.6523, 0.1841], ["O", 0.1306, 0.9589, 0.5942], ["O", 0.6541, 0.6576, 0.378], ["O", 0.9757, 0.9338, 0.8195], ["O", 0.3531, 0.0566, 0.7337], ["O", 0.0843, 0.7296, 0.704], ["O", 0.0098, 0.4085, 0.4645], ["Mg", 0.3136, 0.6006, 0.4516], ["La", 0.7817, 0.1005, 0.5024], ["Mg", 0.6035, 0.4369, 0.7462], ["O", 0.0275, 0.1348, 0.3691], ["O", 0.6013, 0.9426, 0.0838], ["Mg", 0.7929, 0.6187, 0.6551], ["O", 0.7033, 0.2645, 0.3239], ["La", 0.5207, 0.1502, 0.7055], ["O", 0.3597, 0.6559, 0.7588], ["La", 0.3223, 0.462, 0.7657], ["La", 0.8555, 0.3346, 0.6928], ["Mg", 0.9619, 0.8593, 0.1827], ["La", 0.0679, 0.5616, 0.5975], ["O", 0.5101, 0.8931, 0.3059], ["O", 0.5599, 0.1448, 0.9045], ["O", 0.6251, 0.5874, 0.6656], ["O", 0.3642, 0.9596, 0.0333], ["La", 0.2723, 0.794, 0.6358], ["Mg", 0.9788, 0.8515, 0.6588], ["O", 0.4254, 0.4736, 0.1398], ["Mg", 0.2759, 0.0497, 0.585], ["Mg", 0.5244, 0.6528, 0.7857], ["Mg", 0.8495, 0.4667, 0.4328]]}, "structure_after_r2scan": {"lattice_angstrom": [[11.567, 0.105, 0.138], [0.105, 11.701, 0.385], [0.138, 0.385, 11.716]], "sites_fractional": [["La", 0.7599, 0.0964, 0.895], ["O", 0.8809, 0.627, 0.4996], ["O", 0.2133, 0.0059, 0.3093], ["Mg", 0.7428, 0.364, 0.2185], ["O", 0.4921, 0.1794, 0.167], ["O", 0.2622, 0.6382, 0.0311], ["La", 0.1261, 0.2884, 0.9675], ["La", 0.0907, 0.0974, 0.7204], ["O", 0.7287, 0.6972, 0.9664], ["Mg", 0.3346, 0.8945, 0.3538], ["O", 0.7163, 0.9173, 0.8409], ["O", 0.2788, 0.796, 0.2276], ["Mg", 0.4876, 0.0658, 0.0507], ["Mg", 0.5308, 0.8433, 0.4745], ["Mg", 0.8415, 0.7912, 0.8564], ["O", 0.2647, 0.4978, 0.5703], ["O", 0.9027, 0.534, 0.7334], ["Mg", 0.1213, 0.7624, 0.3123], ["Mg", 0.1135, 0.7132, 0.0589], ["O", 0.1718, 0.7155, 0.4642], ["Mg", 0.4433, 0.8501, 0.1393], ["La", 0.8438, 0.6036, 0.104], ["O", 0.866, 0.4588, 0.2731], ["O", 0.5319, 0.5037, 0.8893], ["La", 0.0724, 0.4719, 0.2731], ["Mg", 0.2977, 0.9981, 0.8852], ["O", 0.9697, 0.2092, 0.6041], ["O", 0.989, 0.6991, 0.9409], ["O", 0.7511, 0.014, 0.2943], ["O", 0.8695, 0.9942, 0.0696], ["O", 0.5099, 0.2082, 0.494], ["O", 0.2825, 0.5296, 0.3085], ["Mg", 0.065, 0.9867, 0.426], ["O", 0.4976, 0.7404, 0.9252], ["Mg", 0.5313, 0.5159, 0.2425], ["Mg", 0.5772, 0.6073, 0.0175], ["O", 0.7614, 0.2568, 0.0936], ["O", 0.5316, 0.4693, 0.4072], ["O", 0.9984, 0.8797, 0.3182], ["Mg", 0.2111, 0.9508, 0.1479], ["La", 0.8862, 0.1391, 0.2088], ["O", 0.3298, 0.3458, 0.9363], ["Mg", 0.6146, 0.7574, 0.2651], ["O", 0.6607, 0.4892, 0.1315], ["O", 0.7303, 0.111, 0.6903], ["O", 0.7168, 0.3344, 0.8442], ["Mg", 0.3355, 0.7298, 0.9046], ["La", 0.3499, 0.3423, 0.4911], ["O", 0.2222, 0.2107, 0.5757], ["O", 0.9154, 0.9637, 0.5299], ["La", 0.5618, 0.091, 0.3365], ["Mg", 0.6246, 0.336, 0.4626], ["Mg", 0.8352, 0.3373, 0.9654], ["Mg", 0.0848, 0.8138, 0.8499], ["O", 0.2191, 0.2884, 0.3427], ["La", 0.8191, 0.8213, 0.4258], ["O", 0.1799, 0.3956, 0.124], ["O", 0.5046, 0.6782, 0.1734], ["Mg", 0.6236, 0.8341, 0.95], ["Mg", 0.2987, 0.4763, 0.0272], ["La", 0.5418, 0.3262, 0.012], ["O", 0.0766, 0.1351, 0.1229], ["Mg", 0.7316, 0.9364, 0.154], ["O", 0.9378, 0.454, 0.0033], ["O", 0.8274, 0.7885, 0.6839], ["Mg", 0.0287, 0.0272, 0.9902], ["O", 0.0886, 0.8796, 0.0627], ["O", 0.7579, 0.3744, 0.5499], ["O", 0.7837, 0.7832, 0.2076], ["O", 0.9353, 0.2158, 0.8848], ["O", 0.4238, 0.706, 0.5072], ["O", 0.1622, 0.1011, 0.9009], ["O", 0.39, 0.9439, 0.4981], ["O", 0.4815, 0.3541, 0.6808], ["O", 0.1235, 0.4456, 0.8117], ["Mg", 0.7319, 0.9323, 0.6728], ["Mg", 0.5605, 0.601, 0.5092], ["O", 0.0348, 0.6681, 0.2023], ["Mg", 0.3091, 0.3759, 0.2292], ["Mg", 0.1548, 0.1579, 0.2693], ["Mg", 0.9982, 0.547, 0.8688], ["O", 0.6582, 0.9438, 0.5232], ["O", 0.2434, 0.8523, 0.8409], ["Mg", 0.084, 0.2606, 0.4794], ["Mg", 0.3338, 0.6419, 0.1847], ["O", 0.1478, 0.9674, 0.5821], ["O", 0.6463, 0.7192, 0.4214], ["O", 0.9756, 0.9391, 0.8114], ["O", 0.357, 0.0512, 0.728], ["O", 0.0869, 0.7387, 0.7012], ["O", 0.0229, 0.4218, 0.4665], ["Mg", 0.3059, 0.6138, 0.446], ["La", 0.8166, 0.1338, 0.5037], ["Mg", 0.6104, 0.4357, 0.752], ["O", 0.0109, 0.1528, 0.3722], ["O", 0.5913, 0.9298, 0.075], ["Mg", 0.7916, 0.6336, 0.6489], ["O", 0.712, 0.2495, 0.3457], ["La", 0.5195, 0.1563, 0.7076], ["O", 0.3602, 0.6526, 0.7619], ["La", 0.3234, 0.4599, 0.763], ["La", 0.8745, 0.3421, 0.7086], ["Mg", 0.9492, 0.852, 0.1656], ["La", 0.0644, 0.5779, 0.5931], ["O", 0.5015, 0.8895, 0.2965], ["O", 0.5551, 0.147, 0.9133], ["O", 0.6267, 0.5887, 0.6673], ["O", 0.3516, 0.9702, 0.0471], ["La", 0.2778, 0.8011, 0.6334], ["Mg", 0.9809, 0.8656, 0.6528], ["O", 0.4245, 0.4542, 0.1353], ["Mg", 0.2987, 0.0589, 0.5674], ["Mg", 0.5265, 0.6489, 0.7896], ["Mg", 0.8566, 0.4738, 0.4418]]}, "run_times": ["r²SCAN and HSE06 on the channel's crystal in our DFT code (4 atoms): 11 s on 16 vCPUs (Intel Xeon).", "melt, quench and vibrations of the glass with PET-MAD, 6 runs (114 atoms): 1,351 to 1,488 s each on 4 vCPUs (Intel Xeon).", "r²SCAN relaxation of the glass in our DFT code, 6 runs (114 atoms): 117 to 315 s each on 16 vCPUs (AMD EPYC, Intel Xeon).", "levels of the glass in our DFT code, once with HSE06 and twice with dielectric-dependent PBE0, 6 runs (114 atoms): 293 to 577 s each on 16 vCPUs (AMD EPYC, Intel Xeon).", "melt and quench of the insulator on the channel with PET-MAD, 10 runs (293 atoms): 881 to 1,518 s each on 16 vCPUs (AMD EPYC, Intel Xeon).", "r²SCAN relaxation of the stack in our DFT code, 10 runs (383 atoms): 364 to 994 s each on 16 vCPUs (AMD EPYC, Intel Xeon)."]}